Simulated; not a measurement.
{"formula": "Ni3Pt4In", "space_group": "Pmma", "property": "orbital make-up of the electronic states", "method": {"name": "r²SCAN, with Löwdin's projections of the states", "program": "our DFT code", "known_error": "In our tests on 61 crystals, our DFT code and VASP agreed within 0.05 eV on a centre and 1 point on a share nine times in ten, but another choice of orbitals often changes a share by 10 to 60% of itself, and typically moves a centre by 0.1 eV, or by 0.3 for an early metal's d and 0.7 for a metal's p."}, "notes": ["Our DFT code projects the states on free atoms' orbitals, made orthogonal by Löwdin's method, and our own script averages over energy, so counts and shares are approximate.", "A shell's centre is the mean energy of the middle 80% of its filled states, over all its element's atoms, and its marks are the means around their 10% and 90% points. Its count includes its share of the bonds, so a formally empty shell has one too.", "Energies are from the Fermi level, and states are counted down to −12 eV, or −17 for In 5s and In 5p. A shell may have gaps between its marks, so its centre is a mean and needn't be a level. Weight in a distant band can pull a mark far out, and the centre too.", "Densities of states are of both spins, and are converged to about 5%, except beside narrow peaks and in dips. Those at the Fermi level are averaged over about 0.1 eV, so beside a steep edge they take in its tail.", "The rest of the states lies in shells that aren't named, such as most elements' outer s, or in no orbital, as between the atoms. Most metals' empty p shells aren't projected on, so their neighbours' counts and shares take in part of that weight.", "These states are calculated without spin–orbit coupling, which would split In 5p and Pt 5d.", "The remaining notes are on the crystal's structure and ground state.", "r²SCAN can give a metal moments that are too large, or that the real one lacks, and can choose the wrong order."], "structure": {"cell": {"a": 8.843, "b": 5.605, "c": 4.614}, "sites": [["Ni", "2a", 0, 0, 0], ["Ni", "2e", 0.25, 0, 0.3648], ["Ni", "2f", 0.25, 0.5, 0.3913], ["Pt", "4h", 0, 0.2426, 0.5], ["Pt", "4k", 0.25, 0.2369, 0.8693], ["In", "2b", 0, 0.5, 0]], "relaxed_in": "r²SCAN", "starting_structure": "a calculated one from the Alexandria database"}, "values": {"filled_shells": {"Ni 3d": {"electrons_per_atom": 8.7, "centre_eV": -1.97, "lower_mark_eV": -4.2, "upper_mark_eV": -0.6}, "Pt 5d": {"electrons_per_atom": 9.0, "centre_eV": -3.44, "lower_mark_eV": -5.6, "upper_mark_eV": -1.0}, "In 5s": {"electrons_per_atom": 1.2, "centre_eV": -7.09, "lower_mark_eV": -9.4, "upper_mark_eV": -1.9}, "In 5p": {"electrons_per_atom": 2.4, "centre_eV": -4.49, "lower_mark_eV": -7.3, "upper_mark_eV": -1.1}}, "states_at_the_fermi_level_per_eV_per_atom": 0.66, "mean_states_per_eV_per_atom_in_ranges_from_the_fermi_level": {"−1.5 to 0 eV": 1.47, "−0.3 to 0 eV": 0.9, "0 to 0.3 eV": 0.69, "0 to 1.5 eV": 0.5}, "shares_at_the_fermi_level_percent": {"Ni 3d": 55, "Pt 5d": 29, "In 5p": 4, "In 5s": 1, "the rest": 11}, "states_at_the_fermi_level_per_eV_per_atom_of_its_element": {"Ni 3d": 0.97, "Pt 5d": 0.38, "In 5s": 0.067, "In 5p": 0.2}}, "ground_state": {"method": "r²SCAN", "program": "our DFT code", "energy_above_hull_meV_per_atom": 75, "magnetic_order": "ferromagnetic"}, "notes_on_the_results": {"notes": ["Within 1.5 eV of the Fermi level the density of states, per eV and atom and averaged over about 0.1 eV, is highest (2.26) at −1.20 eV. Within 1.5 eV of the Fermi level it is lowest (0.26) at +1.35 eV."]}, "run_times": {"this_property": ["Our DFT code, r²SCAN single point with density of states (16 atoms, 224 k-points, 1,344-point k-mesh for the density of states, spin-polarised): 6.0 min on 16 vCPUs (Intel Xeon)."]}}